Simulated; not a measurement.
{"formula": "Ga3AsTeSe2", "space_group": "Cm", "property": "spin–orbit splittings at the band edges", "method": {"name": "r²SCAN with spin–orbit coupling", "program": "dft", "known_error": "In our tests on 11 semiconductors with no atom heavier than tellurium, r²SCAN's split-off energies were typically 5% under the measured ones (in Carrier and Wei, arXiv:cond-mat/0403409), while its gaps are usually too narrow, and its spin splittings have had only one test against measurement (Sakano et al., arXiv:1205.3005)."}, "notes": ["The bands, and so the gap, were made self-consistent with spin–orbit coupling, with no atom moved."], "caution": "Some of these results are doubtful; see the notes after them.", "structure": {"cell": {"a": 13.237, "b": 3.976, "c": 6.844, "beta": 98.49}, "sites": [["Ga", "2a", 0, 0, 0], ["Ga", "2a", 0.2351, 0, 0.7787], ["Ga", "2a", 0.4878, 0, 0.5057], ["As", "2a", 0.4241, 0, 0.8233], ["Te", "2a", 0.6863, 0, 0.53], ["Se", "2a", 0.1786, 0, 0.0853], ["Se", "2a", 0.9208, 0, 0.3093]], "relaxed_in": "r²SCAN+rVV10", "starting_structure": "a calculated one, made by putting other elements into a structure from the Materials Project or the Crystallography Open Database and relaxing it with the learned potential PET-OMat"}, "values": {"r²SCAN_gap_without_the_coupling_eV": 0.47, "r²SCAN_gap_with_the_coupling_eV": 0.42, "valence_top_at": "Γ", "conduction_bottom_at": "Γ", "valence_spin_splitting_meV": 0, "valence_spin_splitting_coefficient_α_eV_Å": 0.27, "conduction_spin_splitting_meV": 0, "conduction_spin_splitting_coefficient_α_eV_Å": 0.24}, "ground_state": {"method": "r²SCAN+rVV10", "program": "dft", "energy_above_hull_meV_per_atom": 27, "magnetic_order": "none"}, "notes_on_the_results": {"notes": ["r²SCAN's gap with the coupling, 0.42 eV, is well under HSE06's with spin–orbit coupling, 0.84, which can make the spin splittings many times too large.", "Without the coupling, the valence edge at Γ has three levels within 793 meV. With it, the second pair of levels there lies 515 meV lower than the first, and the third 966 meV lower. The closest fit to one threefold level has a split-off energy of 467 meV. That doesn't count as a value, since levels so far apart may be unrelated, and fit by chance.", "Without the coupling, the conduction edge isn't a threefold level that lies clear of the other bands, so it gets no split-off energy.", "Spins at the valence edge: the band's two branches lie within 1 meV of each other. Near Γ they part by 2αk, with a linear coefficient α of 0.27 eV Å along [0 1 0], 0.09 roughly along [2 0 −3], and next to nothing at right angles to both. The spins keep mostly to one axis, along [3 0 2]. Their component along it makes up 92% of their squared length, with each direction of k weighted by its splitting squared. Rashba's pattern makes up 33% of the spins' squared length, with the same weights.", "Spins at the conduction edge: the band's two branches lie within 1 meV of each other. Near Γ they part by 2αk, with a linear coefficient α of 0.24 eV Å roughly along [0 0 1], 0.16 along [0 1 0], and next to nothing at right angles to both. The spins mix Rashba's pattern with Dresselhaus's. Their component along any one axis makes up at most 68% of their squared length, with each direction of k weighted by its splitting squared. Rashba's pattern makes up 81% of the spins' squared length, with the same weights.", "The remaining notes are on the crystal's structure and ground state.", "In r²SCAN+rVV10, a gap as narrow as this crystal's is often half the real one, or less."]}, "run_times": {"this_property": ["r²SCAN single point, 2 runs (7 atoms): 13 s (60 k-points) and 23 s (240 k-points) on 4 vCPUs (AMD EPYC).", "r²SCAN single point with band energies (7 atoms, 128 k-points, bands at 180 k-points): 13 s on 16 vCPUs (AMD EPYC).", "r²SCAN single point with band energies (7 atoms, 128 k-points, bands at 15 k-points): 15 s on 4 vCPUs (AMD EPYC).", "r²SCAN+SOC single point with band energies (7 atoms, 80 k-points, with a search for the band edges over many further k-points): 36 s on 16 vCPUs (AMD EPYC).", "Together these used 16 vCPU-minutes."]}}